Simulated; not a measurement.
{"reaction": "[ZnCl(SMe)]2 → 2 ZnCl(SMe)", "what": "Splitting the dimer of chloro(methanethiolato)zinc, in the gas", "ligands": {"SMe": "methanethiolato"}, "about": "Each species is calculated as one uncharged molecule in vacuum, in its lowest form found, whatever its form in a real solid, liquid or vapour. Molecules are chosen to fill series, and some have never been made.", "series": ["Splitting the dimer of Zn(SMe)Z, in the gas", "Splitting the dimer of ZnClZ, in the gas"], "method": {"program": "The DFT code, in Gaussian basis sets, with all electrons and scalar relativity (X2C).", "structures": "Shapes, conformers and spins were searched with the learned potential OrbMol-v2. The lowest few of each spin were then relaxed in PBE0-D3(BJ), which also gave the harmonic vibrations. That used x2c-TZVPPall on C and H, and the energies' basis on other atoms.", "energies": "Single points on those structures, each with a search for lower electronic states, in x2c-TZVPPall (quadruple zeta from K on) with added diffuse functions, and with no counterpoise correction. Open shells are unrestricted, and so is a singlet where that lowers it. Each species has the spin that is lowest in ωB97M-V, which is the main method. ωB97M(2) is a double hybrid.", "CCSD(T)": "On restricted Hartree–Fock orbitals, in x2c-TZVPPall, plus MP2's change on going to x2c-QZVPPall with added diffuse functions. Hf to Hg instead have cc-pwCVTZ-PP and cc-pwCVQZ-PP, with core potentials. The valence is correlated, with any shells just under it, and the rest is frozen. It isn't extrapolated to a complete basis.", "thermal_terms": "An ideal gas at 1 bar, of rigid rotors with PBE0-D3(BJ)'s unscaled harmonic vibrations. The entropy of modes under about 100 cm⁻¹ is damped by Grimme's formula. Only one conformer counts, so entropies and free energies of floppy molecules are rough. All the methods share these terms, and the spin–orbit shift.", "charges_and_bond_orders": "Intrinsic charges and spin populations come from the DFT code's own form of intrinsic atomic orbitals, and bond orders are Wiberg–Mayer indices in similar orbitals.", "spin_orbit_coupling": "Only degenerate radicals' first-order lowering is counted, from their PBE0 orbitals, or for a free atom from the DFT code's built-in PBE atom."}, "check_against_measurements": "This reaction counts as unchecked, as the check had too few cases like it. On 20 measured enthalpies of splitting dimers (halides of Li, Na, K, Al, Ga, In, Sn and Fe, and Al2Me6), ωB97M-V is off by a mean of 5 kJ/mol (3.1%), and passes the marks that were set beforehand.", "check_of_the_search": "Of 139 random reactions that were searched again, with 2.5 times the effort and other random starts, 0 of 263 species and 2 of 32 saddles came out over 4 kJ/mol lower. The largest fall in a barrier was 41 kJ/mol (13%). The reaction enthalpies moved by a mean of 0.1 kJ/mol (0.04%). That leaves out 1 whose repeat hadn't ended.", "products_less_reactants": {"enthalpy_at_298_K_kJ_per_mol": {"ωB97M-V": 126.6, "PBE0-D3(BJ)": 135.6, "r²SCAN-D4": 134.7, "ωB97M(2)": 131.2, "CCSD(T)": 133.1}, "agreement": "The 5 values agree on its sign. They span 9 kJ/mol, or 7% of ωB97M-V's.", "its_parts_kJ_per_mol": {"ωB97M-V electronic energy": 132.0, "spin–orbit shift": 0.0, "PBE0-D3(BJ) zero-point energy": -3.1, "heating to 298 K": -2.3}, "PBE0-D3(BJ)_entropy_at_298_K_J_per_mol_K": 179, "ωB97M-V_Gibbs_energy_at_1_bar_kJ_per_mol": {"298 K": 73, "500 K": 34, "700 K": -5}, "D3(BJ)_dispersion's_part_of_PBE0's_value_kJ_per_mol": 21.6}, "ceilings_on_the_rate": {"method": "A rough ceiling, as no path was searched: the equilibrium constant, times the rate at which the two products would rejoin if every collision of hard spheres 5 Å across did so, and at most kT/h. A barrier to rejoining, a change of spin or the need to line up makes the real rate lower, perhaps by powers of ten. It's the forward rate alone, in the high-pressure limit, so a small molecule at a reactor's pressure can be far slower, and a surface far faster. The rates aren't checked against measurements, and an error of 10 kJ/mol changes one 8-fold at 300 °C. The methods share their entropies, whose error can be tenfold too, and isn't in the spread.", "200 °C": {"log10_of_the_rate_per_s": {"ωB97M-V": 5.0, "PBE0-D3(BJ)": 4.0, "r²SCAN-D4": 4.1, "ωB97M(2)": 4.5, "CCSD(T)": 4.3}, "spread_across_methods_in_powers_of_ten": 1.0, "in_ωB97M-V": {"set_by": "the products' parting", "ΔH_kJ_per_mol": 124, "log10_of_the_prefactor_of_exp(−ΔH/RT)_per_s": 18.7}}, "300 °C": {"log10_of_the_rate_per_s": {"ωB97M-V": 7.5, "PBE0-D3(BJ)": 6.7, "r²SCAN-D4": 6.8, "ωB97M(2)": 7.1, "CCSD(T)": 6.9}, "spread_across_methods_in_powers_of_ten": 0.8, "in_ωB97M-V": {"set_by": "the products' parting", "ΔH_kJ_per_mol": 122, "log10_of_the_prefactor_of_exp(−ΔH/RT)_per_s": 18.6}}, "400 °C": {"log10_of_the_rate_per_s": {"ωB97M-V": 9.3, "PBE0-D3(BJ)": 8.6, "r²SCAN-D4": 8.6, "ωB97M(2)": 8.9, "CCSD(T)": 8.8}, "spread_across_methods_in_powers_of_ten": 0.7, "in_ωB97M-V": {"set_by": "the products' parting", "ΔH_kJ_per_mol": 120, "log10_of_the_prefactor_of_exp(−ΔH/RT)_per_s": 18.6}}}, "species": [{"species": "[ZnCl(SMe)]2", "name": "chloro(methanethiolato)zinc dimer", "formula": "C2H6Cl2S2Zn2", "spin": "singlet", "starts_relaxed": {"by the learned potential": 64, "by DFT, until clearly higher": 4}, "in_PBE0-D3(BJ)": {"bonds_to_the_centre": [{"ligand": "Cl", "count": 2, "distances_Å": {"Zn–Cl": 2.117}, "bond_order": 0.44, "relaxed_force_constant_N_per_m": 223, "ligand's_intrinsic_charge_e": -0.72}, {"ligand": "SMe", "count": 2, "binds": "bridging", "distances_Å": {"Zn–S": [2.319, 2.32]}, "sum_of_those_bonds'_orders": 0.67, "ligand's_intrinsic_charge_e": -0.57}], "angles_degrees": {"Cl–Zn–S": [132, 133], "S–Zn–S": [94]}, "distance_between_the_centres_Å": 2.905, "bond_order_between_the_centres": 0.0, "centre's_charge_e": {"intrinsic": 1.29, "Bader": 1.0}, "dipole_moment_D": 1.03, "highest_filled_level_eV": -7.61, "orbital_gap_eV": 5.97, "zero_point_energy_kJ_per_mol": 214.6, "entropy_at_298_K_J_per_mol_K": 509, "strongest_harmonic_infrared_bands_[cm⁻¹,km/mol]": [[293, 64], [411, 123], [424, 21], [1469, 38], [3081, 19]], "atoms_Å": "Zn 0.000 0.000 0.000; Cl -0.974 -1.867 -0.218; C -2.449 2.267 -0.231; S -0.651 2.170 -0.497; H -2.753 1.735 0.666; H -2.940 1.831 -1.099; H -2.719 3.316 -0.144; Zn 0.365 2.415 1.573; Cl -0.157 3.524 3.300; C 1.884 -0.325 2.749; S 1.852 0.669 1.225; H 0.890 -0.449 3.170; H 2.526 0.181 3.466; H 2.302 -1.299 2.504"}}, {"species": "ZnCl(SMe)", "name": "chloro(methanethiolato)zinc", "formula": "CH3ClSZn", "spin": "singlet", "starts_relaxed": {"by the learned potential": 32, "by DFT, until clearly higher": 3}, "in_PBE0-D3(BJ)": {"bonds_to_the_centre": [{"ligand": "Cl", "count": 1, "distances_Å": {"Zn–Cl": 2.082}, "bond_order": 0.46, "relaxed_force_constant_N_per_m": 254, "ligand's_intrinsic_charge_e": -0.7}, {"ligand": "SMe", "count": 1, "distances_Å": {"Zn–S": 2.133}, "bond_order": 0.63, "relaxed_force_constant_N_per_m": 227, "ligand's_intrinsic_charge_e": -0.55}], "angles_degrees": {"Cl–Zn–S": [179]}, "centre's_charge_e": {"intrinsic": 1.25, "Bader": 0.96}, "dipole_moment_D": 2.15, "highest_filled_level_eV": -7.12, "orbital_gap_eV": 5.88, "zero_point_energy_kJ_per_mol": 105.8, "entropy_at_298_K_J_per_mol_K": 344, "strongest_harmonic_infrared_bands_[cm⁻¹,km/mol]": [[493, 73], [980, 8], [1349, 11], [1476, 14], [3071, 20]], "atoms_Å": "Zn 0.000 0.000 0.000; Cl 1.653 -1.259 -0.126; C -1.098 2.613 1.207; S -1.703 1.278 0.118; H -0.832 2.239 2.193; H -0.256 3.141 0.766; H -1.928 3.309 1.311"}}], "notes_on_the_results": {"remarks": ["The dimer is bridged by 2 SMe."]}, "run_times": ["search over shapes, conformers and spins, with the learned potential OrbMol-v2, 2 runs (7 to 14 atoms): 18 to 170 s each on 4 vCPUs (AMD EPYC).", "PBE0-D3(BJ) relaxations and vibrations, in the DFT code (14 atoms): 665 s on 8 vCPUs (AMD EPYC).", "single points in four functionals, with PBE0's charges and bond orders, in the DFT code (14 atoms): 138 s on 8 vCPUs (AMD EPYC).", "PBE0-D3(BJ) relaxations and vibrations, in the DFT code (7 atoms): 203 s on 4 vCPUs (AMD EPYC).", "single points in four functionals, with PBE0's charges and bond orders, in the DFT code (7 atoms): 69 s on 4 vCPUs (AMD EPYC).", "CCSD(T) in a triple-zeta basis, and MP2 in a quadruple-zeta one, in the DFT code (14 atoms): 1,007 s on 16 vCPUs (AMD EPYC).", "CCSD(T) in a triple-zeta basis, and MP2 in a quadruple-zeta one, in the DFT code (7 atoms): 48 s on 8 vCPUs (AMD EPYC)."]}